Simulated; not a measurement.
{"formula": "CuPdF4", "space_group": "P2_1/c", "property": "lattice thermal conductivity", "of": {"temperature_K": 600}, "method": {"name": "the phonons' Boltzmann equation with three-phonon, four-phonon and isotope scattering but none by spins, and wave-like tunnelling between branches, on forces from r²SCAN+rVV10", "program": "The DFT code, phono3py 4.13 and FourPhonon 1.3, with our own scripts for the force constants", "known_error": "Our test against measurement left out runs that failed such a check."}, "notes": ["The crystal is taken as perfectly ordered, and any mixing of its elements on one kind of site, as in a solid solution, would usually lower the conductivity, and greatly if their masses differ widely.", "The forces are those of the ferromagnetic state that was calculated, at 0 K. Heat that the spins carry is left out, and so is their scattering of phonons. That scattering would lower the lattice's part, above all where the spins are disordered. In our test at 300 K, MnF₂, MnO and MnTe, and NiO and Fe₂O₃ with a U, came out at 0.7 to 1.4 times their measured conductivities, but Cr₂O₃ at 3.4 times.", "An element's sites are numbered in the order in which the structure lists them.", "Wavevectors q are in the reciprocal axes of the conventional cell.", "The remaining notes are on the crystal's structure and ground state.", "Without a U, the gap in r²SCAN+rVV10 of a compound with moments on an open d shell can be several times too narrow.", "r²SCAN+rVV10 can choose the wrong magnetic order, or give one to a crystal that really has none."], "caution": "Some of these results are doubtful; see the notes after them.", "structure": {"cell": {"a": 5.298, "b": 4.357, "c": 6.823, "beta": 105.29}, "sites": [["Cu", "2a", 0, 0, 0], ["Pd", "2d", 0.5, 0, 0.5], ["F", "4e", 0.1438, 0.1762, 0.3725], ["F", "4e", 0.3378, 0.6555, 0.608]], "relaxed_in": "r²SCAN+rVV10", "starting_structure": "a calculated one from the Open Quantum Materials Database"}, "values": {"conductivity_W_per_m_K": null}, "ground_state": {"method": "r²SCAN+rVV10", "program": "dft", "energy_above_hull_meV_per_atom": 67, "magnetic_order": "ferromagnetic"}, "notes_on_the_results": {"notes": ["The conductivity isn't settled, since much of the heat would pass by tunnelling between modes, which this method overestimates in a crystal of weakly bound layers, chains or molecules.", "The solution itself came to 2.05 W/(m K), as a mean over directions. That and the figures below may be far off, and count as no values. The force constants were fitted to the forces in 118 randomly displaced supercells, with Born charges found by perturbation theory with PBEsol+U, on the crystal as relaxed in that, with a U of 7 eV on Cu.", "By direction, the solution came to 3.68 W/(m K) along a, 1.92 along b and 0.78 along c, and its principal values are 0.54, 1.92 and 3.68. The lowest lies 1° from the normal to a and b. The lowest isn't settled, since much of it is tunnelling between modes, which this method overestimates across weakly bound layers or chains.", "The heat capacity is 3.12 MJ/(m³ K). In displacements as large as classical thermal motion's, the cubic forces are 28% of the harmonic ones. The strongest bonds set that figure, which says little of a loosely held atom. Over all the modes, most of which carry little heat, the phonons' widths are on average 8.0% of their frequencies. Four-phonon collisions make 26% of the scattering of those that carry the heat.", "Half of the heat is carried by phonons below 66 cm⁻¹, and nine tenths below 318, in a spectrum that reaches 588 and whose widest gap runs from 252 to 282. Half is carried by free paths of over 2.9 nm, in modes that hold 4.1% of the heat capacity. Half is carried by phonons that are faster than 2.2 km/s, and half by those that live longer than 1.3 ps. These medians follow whichever modes still carry the heat, so more scattering can raise them.", "By frequency, in steps of 50 cm⁻¹ from zero, the shares of the heat are 36, 28, 11, 10, 3, 0, 4 and 3%, with 4% above 400. By branch, counted from the lowest at each wavevector, the first 6 carry 19, 20, 13, 7, 5 and 3%, and the other 30 together 34%.", "These are the 8 modes with the largest shares of the heat on this mesh of 693 wavevectors, each with its number of equivalent wavevectors, its frequency, speed and lifetime, and their joint share: branch 2 at q = (1/9, 1/11, 0), ×4, 21 cm⁻¹, 2.4 km/s, 14 ps, 1.4%; branch 3 at q = (0, 1/11, 0), ×2, 23 cm⁻¹, 3.3 km/s, 12 ps, 1.2%; branch 3 at q = (1/9, 0, 0), ×2, 33 cm⁻¹, 4.7 km/s, 4.8 ps, 1.0%; branch 2 at q = (1/9, 0, 0), ×2, 22 cm⁻¹, 3.3 km/s, 9.2 ps, 1.0%; branch 2 at q = (0, 1/11, 1/7), ×4, 24 cm⁻¹, 2.9 km/s, 7.1 ps, 1.0%; branch 3 at q = (1/9, 0, −1/7), ×2, 35 cm⁻¹, 4.4 km/s, 5.0 ps, 0.9%; branch 3 at q = (0, 1/11, 1/7), ×4, 35 cm⁻¹, 3.4 km/s, 4.2 ps, 0.8%; branch 1 at q = (1/9, 1/11, −1/7), ×4, 13 cm⁻¹, 2.1 km/s, 10 ps, 0.8%. The modes nearest Γ also stand for the longer waves that the mesh misses, so their shares, and those of the lowest frequencies, depend on the mesh. The four-phonon rates are sampled at random, so the lifetime and share of a mode that is scattered mostly that way can be far off.", "It would be 32% higher without four-phonon scattering, the same with one isotope of each element, and 3% lower by relaxation times, which treat every collision as resisting the flow. Tunnelling between modes gives 26% of it, or 0.53 W/(m K), which is left out of the shares of the heat above. Our own correction for the longest sound waves, which phono3py's mesh samples poorly, gives 5% of the conductivity. In grains of 100 nm, whose walls scatter every phonon, it is 1.95 W/(m K), or 95% as much. That includes 0.53 W/(m K) of tunnelling, which was calculated again with the walls' scattering added to the modes' widths. Of the heat in those grains, tunnelling aside, half is carried below 70 cm⁻¹ and nine tenths below 325, and the lowest three branches carry 49%. Tunnelling isn't calculated again for the mean values without four-phonon scattering and with one isotope of each element, but is held at 0.53 W/(m K).", "By the fitted force constants, the lowest optical mode at Γ is 43 cm⁻¹, moving the atoms mostly along a, with 46% of its kinetic energy on Pd, 30% on F (16% on F2 and 14% on F1) and 25% on Cu; and the lowest mode of the waves that double the cell, at q = (0, 0, 1/2), is 29 cm⁻¹, moving the atoms mostly along a, with 44% of its kinetic energy on Pd, 31% on F (16% on F2 and 15% on F1) and 25% on Cu. Under 40 cm⁻¹ the fit can be off by tens of cm⁻¹, and can hide a weak instability. A mode can be low because its atoms are heavy, so these shares needn't show which atom is held most loosely.", "At 600 K its phonons are strongly damped. Heat then also shifts their frequencies, which is left out, and can change the value by a third or more.", "A separate calculation of its harmonic spectrum, by frozen waves, found no imaginary mode at its own wavevectors."]}, "run_times": {"this_property": ["Drawing of randomly displaced supercells: 2 s on 4 vCPUs (AMD EPYC).", "r²SCAN+rVV10 single point, 122 runs (spin-polarised): from 19 s (36 atoms, 12 k-points) to 2.4 min (60 atoms, 3×3×3 k-mesh) on 16 vCPUs (AMD EPYC), summing to 1.7 h.", "PBEsol+U single point, 4 runs (12 atoms, spin-polarised): from 7 s (36 k-points, light settings) to 12 s (60 k-points) on 4 vCPUs (AMD EPYC), summing to 35 s.", "PBEsol+U single point (12 atoms, 288 k-points, spin-polarised): 12 s on 16 vCPUs (AMD EPYC).", "PBEsol+U search for the lowest filling of the orbitals, 2 runs (12 atoms, 18 k-points, spin-polarised, light settings): 6 to 18 s each on 4 vCPUs (AMD EPYC).", "PBEsol+U relaxation, 2 runs (12 atoms, spin-polarised): 16 s (120 k-points, 8 steps) and 16 s (240 k-points, 2 steps) on 16 vCPUs (AMD EPYC).", "PBEsol+U single point with band energies, 2 runs (12 atoms, 240 k-points, spin-polarised): 11 s (bands at 16 k-points) and 20 s (bands at 230 k-points) on 16 vCPUs (AMD EPYC).", "PBEsol+U DFPT permittivity and Born charges with their ground state (12 atoms, 240 k-points, further k-points of its own for the field's response, spin-polarised): 95 s on 16 vCPUs (AMD EPYC).", "phono3py and FourPhonon, phonon Boltzmann transport with three-phonon scattering and randomly sampled four-phonon processes, after a fit of force constants to given forces (12 atoms, 693 three-phonon q-points): 5.1 min on 16 vCPUs (AMD EPYC).", "Together these used 29 vCPU-hours."]}}